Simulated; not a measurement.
{"formula": "HfTi2Ni2Pd2As4", "space_group": "Pm", "property": "orbital make-up of the electronic states", "method": {"name": "r²SCAN, with Löwdin's projections of the states", "program": "our DFT code", "known_error": "In our tests on 61 crystals, our DFT code and VASP agreed within 0.05 eV on a centre and 1 point on a share nine times in ten, but another choice of orbitals often changes a share by 10 to 60% of itself, and typically moves a centre by 0.1 eV, or by 0.3 for an early metal's d and 0.7 for a metal's p."}, "notes": ["Our DFT code projects the states on free atoms' orbitals, made orthogonal by Löwdin's method, and our own script averages over energy, so counts and shares are approximate.", "A shell's centre is the mean energy of the middle 80% of its filled states, over all its element's atoms, and its marks are the means around their 10% and 90% points. Its count includes its share of the bonds, so a formally empty shell has one too.", "Energies are from the Fermi level, and states are counted down to −12 eV, or −17 for Hf 5d, Ti 3d, As 4s and As 4p. A shell may have gaps between its marks, so its centre is a mean and needn't be a level. Weight in a distant band can pull a mark far out, and the centre too.", "Densities of states are of both spins, and are converged to about 5%, except beside narrow peaks and in dips. Those at the Fermi level are averaged over about 0.1 eV, so beside a steep edge they take in its tail.", "The rest of the states lies in shells that aren't named, such as most elements' outer s, or in no orbital, as between the atoms. Most metals' empty p shells aren't projected on, so their neighbours' counts and shares take in part of that weight.", "These states are calculated without spin–orbit coupling, which would split Hf 5d."], "structure": {"cell": {"a": 6.31, "b": 3.771, "c": 7.43, "beta": 91.35}, "sites": [["Hf", "1a", 0, 0, 0], ["Ti", "1b", 0.0749, 0.5, 0.3788], ["Ti", "1b", 0.568, 0.5, 0.492], ["Ni", "1a", 0.3913, 0, 0.2496], ["Ni", "1a", 0.9069, 0, 0.6288], ["Pd", "1b", 0.1763, 0.5, 0.7521], ["Pd", "1b", 0.6879, 0.5, 0.1136], ["As", "1a", 0.2968, 0, 0.5546], ["As", "1a", 0.7856, 0, 0.3289], ["As", "1b", 0.2923, 0.5, 0.0817], ["As", "1b", 0.764, 0.5, 0.7862]], "relaxed_in": "r²SCAN", "starting_structure": "a calculated one from the Open Quantum Materials Database"}, "values": {"filled_shells": {"Hf 5d": {"electrons_per_atom": 3.0, "centre_eV": -3.38, "lower_mark_eV": null, "upper_mark_eV": -0.9}, "Ti 3d": {"electrons_per_atom": 3.0, "centre_eV": -2.36, "lower_mark_eV": -6.4, "upper_mark_eV": -0.6}, "Ni 3d": {"electrons_per_atom": 8.9, "centre_eV": -2.25, "lower_mark_eV": -4.1, "upper_mark_eV": -1.0}, "Pd 4d": {"electrons_per_atom": 9.2, "centre_eV": -3.88, "lower_mark_eV": -5.7, "upper_mark_eV": -1.8}, "As 4s": {"electrons_per_atom": 1.6, "centre_eV": -12.28, "lower_mark_eV": -13.1, "upper_mark_eV": -8.0}, "As 4p": {"electrons_per_atom": 3.8, "centre_eV": -4.41, "lower_mark_eV": -6.6, "upper_mark_eV": -1.4}}, "states_at_the_fermi_level_per_eV_per_atom": 0.14, "mean_states_per_eV_per_atom_in_ranges_from_the_fermi_level": {"−1.5 to 0 eV": 0.61, "−0.3 to 0 eV": 0.12, "0 to 0.3 eV": 0.5, "0 to 1.5 eV": 0.69}, "shares_at_the_fermi_level_percent": {"Ti 3d": 44, "Ni 3d": 19, "As 4p": 15, "Hf 5d": 9, "Pd 4d": 8, "As 4s": 1, "the rest": 3}, "states_at_the_fermi_level_per_eV_per_atom_of_its_element": {"Hf 5d": 0.15, "Ti 3d": 0.35, "Ni 3d": 0.15, "Pd 4d": 0.06, "As 4s": 0.004, "As 4p": 0.059}}, "ground_state": {"method": "r²SCAN", "program": "our DFT code", "energy_above_hull_meV_per_atom": 13, "magnetic_order": "none"}, "notes_on_the_results": {"notes": ["Part of Hf 5d lies far down, among the s bands, which pull its lower mark down to −8.6 eV, so that isn't given as a value.", "Within 1.5 eV of the Fermi level the density of states, per eV and atom and averaged over about 0.1 eV, is highest (0.94) at −0.90 eV. Within 1.5 eV of the Fermi level it is lowest (0.11) at −0.10 eV."]}, "run_times": {"this_property": ["Our DFT code, r²SCAN single point with density of states (11 atoms, 300 k-points, 1,683-point k-mesh for the density of states): 1.7 min on 16 vCPUs (AMD EPYC)."]}}